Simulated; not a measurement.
{"formula": "Ca3Ga2As4", "space_group": "C2/c", "property": "relaxed structure and formation energy", "method": {"name": "r²SCAN", "program": "dft", "known_error": "On compounds other than oxides and halides in our tests, it missed measured formation enthalpies by 0.06 eV per atom and volumes by 1.6% on average. Its competing phases and elements may have used any of our builds. Put on one zero, their energies agreed within 0.13 meV per atom in nine of ten, but about one magnetic run in fifty ended in another state."}, "notes": ["A learned potential took the relaxation's first steps, and DFT finished it. No distortion of lower symmetry was looked for, except any that an order of spins or orbitals brings, so the crystal may be unstable against one.", "The hull is built from a list of measured and predicted phases of these elements, in the same method. Most of those were relaxed by a learned potential and then loosely by DFT, which in a few left the potential's cell as it was.", "A label such as Ca1 counts that element's sites, in the structure's order.", "The formation energy is relative to fcc Ca, α-Ga and black As (not its usual form)."], "structure": {"cell": {"a": 12.973, "b": 10.153, "c": 6.635, "beta": 91.48}, "sites": [["Ca", "4e", 0, 0.1007, 0.25], ["Ca", "8f", 0.1226, 0.3742, 0.98], ["Ga", "8f", 0.2028, 0.1213, 0.5912], ["As", "8f", 0.112, 0.3291, 0.4789], ["As", "8f", 0.1522, 0.0902, 0.9397]], "relaxed_in": "r²SCAN", "before_relaxation": {"source": "a guess, made by putting other elements into another crystal's structure, and relaxing or resizing it with learned potentials", "space_group": "C2/c", "cell": {"a": 12.974, "b": 10.156, "c": 6.642, "beta": 91.41}, "sites": [["Ca", "4e", 0, 0.1008, 0.25], ["Ca", "8f", 0.1236, 0.374, 0.98], ["Ga", "8f", 0.2028, 0.1222, 0.5909], ["As", "8f", 0.1114, 0.3294, 0.4772], ["As", "8f", 0.1519, 0.0893, 0.9383]]}}, "values": {"formation_energy_eV_per_atom": -1.029, "energy_above_hull_meV_per_atom": 11, "cohesive_energy_eV_per_atom": 3.63, "band_gap_eV": 0.96, "gap_is_direct": false, "least_direct_gap_eV": 1.09, "density_g_per_cm3": 4.25, "volume_Å3_per_atom": 24.27, "magnetic_order": "none", "dimensions_of_bonding": 3, "is_polar": false, "nearest_neighbours_Å": {"Ga–As": 2.44, "Ca–As": 2.89}, "neighbours": {"Ca1": "6 As (2 at 2.89, 2 at 3.02 and 2 at 3.11 Å) [CaAs₆ octahedron, angles 80 to 100°]", "Ca2": "6 As at 2.92 to 3.36 Å [CaAs₆ octahedron, uneven bonds, angles 77 to 102°]", "Ga": "4 As at 2.44 to 2.52 Å [GaAs₄ tetrahedron, angles 101 to 120°]", "As1": "2 Ga at 2.51 and 2.52 Å (77° apart) and 5 Ca at 3.01 to 3.36 Å", "As2": "2 Ga at 2.44 and 2.45 Å (115° apart) and 4 Ca at 2.89 to 3.02 Å"}, "shortest_distances_of_other_pairs_Å": {"Ga–Ga": 3.14, "Ca–Ga": 3.42, "Ca–Ca": 3.69}, "lowest_mixture_of_other_formulas": [{"formula": "Ca3GaAs3", "space_group": "Pnma", "share_of_atoms": 0.778, "formation_energy_eV_per_atom": -1.203, "structure_is_from": "the Materials Project"}, {"formula": "GaAs", "space_group": "F-43m", "share_of_atoms": 0.222, "formation_energy_eV_per_atom": -0.454, "structure_is_from": "the Materials Project"}], "energy_above_that_mixture_meV_per_atom": 8}, "notes_on_the_results": {"notes": ["Through its 6 As, Ca1 shares faces with 2 Ca, edges with 2 Ca and 4 Ga, and corners with 10 Ca (Ca–As–Ca 124 to 141°) and 4 Ga. Through its 6 As, Ca2 shares a face with 1 Ca, edges with 6 Ca and 3 Ga, and corners with 7 Ca (Ca–As–Ca 124 to 164°) and 6 Ga. Through its 4 As, Ga shares edges with 5 Ca and 1 Ga, and corners with 8 Ca and 2 Ga (Ga–As–Ga 115°).", "The crystal lies 11 meV per atom above another structure of this formula, one built by analogy with a form of Ca₃In₂As₄, in space group Pnnm. That structure has a formation energy of −1.039 eV per atom and 23.9 Å³ per atom, and is listed with 18 atoms in its primitive cell. On its own mesh of k-points, that structure's gap is 0.6 eV in r²SCAN (a full calculation, which looks between those k-points, may find it up to 1 eV narrower, or closed).", "The relaxed crystal is itself among the listed phases, one built by analogy with a form of Ca₃Al₂As₄.", "No moments survive from a start with parallel spins.", "The band gap is indirect, from Γ to a point near k = (0.33, 0, −0.01). At their nearest, the two edges' k-points lie 0.16 Å⁻¹ apart. The least direct gap lies at a point near k = (0.2, 0, −0.02). Here k is in the reciprocal axes of the conventional cell.", "At its size, the gap in r²SCAN is typically 20 to 40% too narrow, by our tests, and can be under half the real one."]}, "run_times": {"relaxation_and_ground_state": ["The learned potential PET-MAD, first guess at the structure, which DFT may not use (18 atoms): 10 s on 4 vCPUs (Intel Xeon).", "r²SCAN single point (18 atoms, 24 k-points, spin-polarised): 26 s on 4 vCPUs (AMD EPYC).", "r²SCAN single point (18 atoms, 90 k-points): 11 s on 16 vCPUs (AMD EPYC).", "r²SCAN relaxation (18 atoms, 24 k-points, 5 steps): 14 s on 16 vCPUs (AMD EPYC).", "r²SCAN single point with band energies, 2 runs (18 atoms, 24 k-points): 13 s (bands at 30 k-points) and 18 s (bands at 65 k-points) on 16 vCPUs (AMD EPYC).", "r²SCAN single point with band energies, 2 runs (18 atoms, 24 k-points, bands at 15 k-points): 20 to 25 s each on 4 vCPUs (AMD EPYC).", "Together these used 20 vCPU-minutes."]}}